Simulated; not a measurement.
{"formula": "Cs2RhO3", "space_group": "Cmcm", "property": "magnetic ordering temperature, exchange couplings and magnons", "method": {"name": "r²SCAN+rVV10 fit to collinear orders' energies, with a classical Monte Carlo", "program": "The DFT code and UppASD 6.0.2", "known_error": "On insulators in our tests, it came within a quarter of the measured ordering temperature for 8 of 17, and was mostly too high."}, "notes": ["These values belong to the calculated collinear order, which may well not be the real one, and another order would have others.", "The couplings are from the energies of collinear orders, with the relaxed crystal held. 15 runs were made, in cells of up to 48 atoms. The k-meshes have 16 to 36 points.", "The model leaves out anisotropy, which can hold a collinear order against a small gain.", "The Curie–Weiss temperature is much rougher than an ordering temperature, and can have the wrong sign where couplings compete.", "A coupling's neighbours are the number of such pairs that an atom of its first site has, on average.", "With the same couplings, quantum spins S would have mean-field and Curie–Weiss temperatures (S + 1)/S times as large as these classical ones.", "The remaining notes are on the crystal's structure and ground state.", "Without a U, the gap in r²SCAN+rVV10 of a compound with moments on an open d shell can be several times too narrow.", "r²SCAN+rVV10 can choose the wrong magnetic order, or give one to a crystal that really has none."], "caution": "Some of these results are doubtful; see the notes after them.", "structure": {"cell": {"a": 6.651, "b": 11.852, "c": 8.138}, "sites": [["Cs", "4a", 0, 0, 0], ["Cs", "4c", 0, 0.3266, 0.25], ["Rh", "4c", 0, 0.6674, 0.25], ["O", "4c", 0, 0.8198, 0.25], ["O", "8g", 0.2402, 0.6052, 0.25]], "relaxed_in": "r²SCAN+rVV10", "starting_structure": "a calculated one from the Alexandria database"}, "values": {"neel_temperature_K": null, "mean_field_temperature_K": null, "curie_weiss_temperature_K": -4.2, "model_keeps_the_order": false, "magnon_bandwidth_meV": null, "mean_spins_with_what_they_induce_μB": {"Rh": 1.0}, "chief_couplings": [{"pair": "Rh–Rh", "distance_Å": 5.61, "neighbours": 4, "spins": "opposed", "J_meV": -0.01}, {"pair": "Rh–Rh", "distance_Å": 5.68, "neighbours": 2, "spins": "opposed", "J_meV": 0.0}, {"pair": "Rh–Rh", "distance_Å": 6.65, "neighbours": 2, "spins": "parallel", "J_meV": -0.01}, {"pair": "Rh–Rh", "distance_Å": 6.8, "neighbours": 4, "spins": "parallel", "J_meV": 0.0}, {"pair": "Rh–Rh", "distance_Å": 8.14, "neighbours": 2, "spins": "parallel", "J_meV": -0.02}, {"pair": "Rh–Rh", "distance_Å": 8.75, "neighbours": 4, "spins": "opposed", "J_meV": -0.24}, {"pair": "Rh–Rh", "distance_Å": 8.87, "neighbours": 2, "spins": "opposed", "J_meV": -0.01}]}, "ground_state": {"method": "r²SCAN+rVV10", "program": "dft", "energy_above_hull_meV_per_atom": 120, "magnetic_order": "antiferromagnetic", "kind_of_order_is_decided_in_this_method": false}, "notes_on_the_results": {"notes": ["They are fitted to E = −Σ J e·e over pairs of unit vectors, so a positive J favours parallel spins. There are 7 couplings, out to 8.9 Å, which take in those of longer bonds. The fit misses the energies by 0.00 meV per spin, where those energies span 1.0 meV per spin.", "All of one atom's couplings add up to: Rh +0.95 meV. In such a sum each counts as positive where it favours this order. In the model, parallel spins lie 1.0 meV per spin above this order, with the structure held.", "Cooled in UppASD, the model ends in a spiral or canted state, 0.03 meV per spin below this order. That gain is 5.1% of the cooled state's energy. In that state the Rh–Rh pairs at 5.61 Å that are opposed in this order have a mean cosine of 0.00, and the Rh–Rh pairs at 6.65 Å that are parallel in this order have a mean cosine of −1.00.", "In a classical Monte Carlo (UppASD) the cooled state orders at 2.4 K, against 3.9 K in mean field. Since that state isn't the collinear order that was calculated, neither of its temperatures is given as a value. The order's stiffness depends on distant couplings, which stand in for all longer ones, so the Monte Carlo's figure is rough.", "The remaining notes are on the crystal's structure and ground state.", "The crystal's relaxation began in space group P6_3/mmc with 12 atoms in the primitive cell, and didn't keep that symmetry.", "Learned potentials relaxed some other structures of this formula and put them higher, and DFT didn't calculate them, so one may still be lower.", "Against the structure on which the magnetic orders were first compared, the lowest one's relaxation strains the crystal by up to 2.0% and shifts atoms by up to 0.19 Å.", "The ground state leaves out spin–orbit coupling, which is strong on Rh, and can change or remove the moments, and with them the order and any gap."]}, "run_times": {"this_property": ["r²SCAN+rVV10 single point, 15 runs (spin-polarised): from 7 s (24 atoms, 36 k-points) to 1.7 min (48 atoms, 16 k-points) on 16 vCPUs, summing to 7.7 min.", "UppASD, classical Heisenberg Monte Carlo temperature scan with the model's ground state (4 spins and 40 couplings per cell, supercells of some thousands of spins): 95 s on 16 vCPUs (AMD EPYC).", "Together these used 2.5 vCPU-hours."]}}